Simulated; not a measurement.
{"formula": "KPbF3", "space_group": "P2_13", "property": "orbital make-up of the electronic states", "method": {"name": "r²SCAN, with Löwdin's projections of the states", "program": "our DFT code", "known_error": "In our tests on 61 crystals, our DFT code and VASP agreed within 0.05 eV on a centre and 1 point on a share nine times in ten, but another choice of orbitals often changes a share by 10 to 60% of itself, and typically moves a centre by 0.1 eV, or by 0.3 for an early metal's d and 0.7 for a metal's p."}, "notes": ["Our DFT code projects the states on free atoms' orbitals, made orthogonal by Löwdin's method, and our own script averages over energy, so counts and shares are approximate.", "A shell's centre is the mean energy of the middle 80% of its filled states, over all its element's atoms, and its marks are the means around their 10% and 90% points. Its count includes its share of the bonds, so a formally empty shell has one too.", "What a shell has below the lowest energy that is counted, as in the 2s bands of N, O and F, is left out, so its count can be short.", "Energies are from the valence-band top, and states are counted down to −12 eV, or −17 for K 3p and Pb 6s. A shell may have gaps between its marks, so its centre is a mean and needn't be a level. Weight in a distant band can pull a mark far out, and the centre too.", "The shares of the highest filled and the lowest empty state are means over any states that are degenerate with them. Those within 0.3 eV can differ, since a flatter band nearby can outweigh that state.", "The rest of the states lies in shells that aren't named, such as most elements' outer s, or in no orbital, as between the atoms. Most metals' empty p shells aren't projected on, so their neighbours' counts and shares take in part of that weight.", "These states are calculated without spin–orbit coupling, which would split Pb 6p.", "The remaining notes are on the crystal's structure and ground state.", "Without spin–orbit coupling, the gap in r²SCAN of a halide of Tl or Pb is typically about 10% too narrow.", "With spin–orbit coupling a gap in r²SCAN is usually too narrow, so it needn't be nearer the real one than the gap without."], "caution": "The crystal's structure or ground state is in some doubt; see the notes after the results.", "values": {"filled_shells": {"K 3p": {"electrons_per_atom": 6.0, "centre_eV": -11.35, "lower_mark_eV": -11.4, "upper_mark_eV": -11.3}, "Pb 6s": {"electrons_per_atom": 1.9, "centre_eV": -4.84, "lower_mark_eV": -6.9, "upper_mark_eV": -0.2}, "Pb 6p": {"electrons_per_atom": 0.7, "centre_eV": -3.31, "lower_mark_eV": -3.9, "upper_mark_eV": -2.0}, "F 2p": {"electrons_per_atom": 5.7, "centre_eV": -2.65, "lower_mark_eV": -3.9, "upper_mark_eV": -1.8}}, "shares_within_0.3_eV_of_the_valence_band_top_percent": {"F 2p": 62, "Pb 6s": 34, "Pb 6p": 3, "the rest": 2}, "shares_within_0.3_eV_of_the_conduction_band_bottom_percent": {"Pb 6p": 71, "F 2p": 10, "Pb 6s": 1, "the rest": 18}, "shares_of_the_highest_filled_state_percent": {"F 2p": 62, "Pb 6s": 35, "Pb 6p": 1, "the rest": 1}, "shares_of_the_lowest_empty_state_percent": {"Pb 6p": 70, "F 2p": 10, "the rest": 20}}, "structure": {"cell": {"a": 7.45}, "sites": [["K", "4a", 0.3743, 0.3743, 0.3743], ["Pb", "4a", 0.6542, 0.6542, 0.6542], ["F", "12b", 0.0295, 0.2753, 0.9035]], "relaxed_in": "r²SCAN", "starting_structure": "a calculated one from the Alexandria database"}, "ground_state": {"method": "r²SCAN", "program": "our DFT code", "energy_above_hull_meV_per_atom": 42, "magnetic_order": "none"}, "notes_on_the_results": {"notes": ["The highest energy at which K 3p holds most of the states is −11.30 eV, and the next band begins 4.35 eV above that.", "The remaining notes are on the crystal's structure and ground state.", "The crystal lies 42 meV per atom above another structure of this formula, one from our own calculations in space group R-3."]}, "run_times": {"this_property": ["Our DFT code, r²SCAN single point with density of states (20 atoms, 4×4×4 k-mesh, 8×8×8 k-mesh for the density of states): 40 s on 16 vCPUs (Intel Xeon)."]}}